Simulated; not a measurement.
{"formula": "Ag2Zn3F8", "space_group": "C2/m", "property": "point defect", "of": {"defect": "Zn vacancy", "site": ["Zn", "2a", 0, 0, 0]}, "method": {"name": "HSE06 supercell at one k-point, with the atoms held where r²SCAN left them after a search in PBEsol, and corrected for its size", "program": "VASP 6.6.1, with our DFT code for the band gap and the permittivities, and pydefect 0.10.1 for the correction", "known_error": "This sort of defect wasn't checked systematically, but donors' levels deeper than 0.1 eV were 0.3 eV from measured ones on average, and anion vacancies' 0.5 eV; it binds localised holes less deeply than our study in r²SCAN, by up to 2 eV in the widest gaps."}, "notes": ["The remaining notes are on the crystal's structure and ground state.", "r²SCAN puts Cu's and Ag's filled d levels too high, so such a compound's gap is typically 1 to 2 eV too narrow, and can close."], "caution": "Some of these results are doubtful; see the notes after them.", "structure": {"cell": {"a": 10.942, "b": 6.244, "c": 5.277, "beta": 92.03}, "sites": [["Ag", "4i", 0.2786, 0, 0.9839], ["Zn", "2a", 0, 0, 0], ["Zn", "4h", 0, 0.2585, 0.5], ["F", "4i", 0.0974, 0, 0.6749], ["F", "4i", 0.3969, 0, 0.3633], ["F", "8j", 0.0988, 0.223, 0.1886]], "relaxed_in": "r²SCAN", "starting_structure": "a calculated one from the Alexandria database"}, "values": {"host_band_gap_eV": 3.6, "stable_charges": [0, -1, -2], "further_charges_may_be_stable": true, "transition_levels": [{"charges": "0/-1", "above_valence_band_eV": null, "below_conduction_band_eV": null}, {"charges": "-1/-2", "above_valence_band_eV": 1.62, "below_conduction_band_eV": 1.98}]}, "ground_state": {"method": "r²SCAN", "program": "our DFT code", "energy_above_hull_meV_per_atom": 57, "magnetic_order": "none"}, "notes_on_the_results": {"notes": ["Charges from +2 to −2 were calculated, in a supercell of 78 atoms whose images lie 10.6 Å apart. There, at one mean-value k-point, away from Γ, VASP relaxed 29 defect structures with PBEsol, and then, with r²SCAN, the best at each charge that the defect held. A relaxation stops, often at its first step in the second functional, once it is predicted to gain under 4 meV more in the first or 8 meV in the second, and that gain is counted. One that runs out of steps may have up to 50 meV left. The size correction (after Kumagai and Oba) uses a static permittivity of 6.9 to 8.3 by axis. Of two sites it is on the one that is lowest at a charge of −2, by 0.19 eV in PBEsol. Its other charges were started only there, and on another site its levels may differ.", "VASP then ran HSE06 on two of the defect's structures and on the perfect cell, with the atoms held. Those are the states that were stable in r²SCAN or might become so, and the hybrid hasn't tested any other charge. The valence-band top is the perfect cell's highest level, moved by r²SCAN's step from its k-point to the true top, and the gap of 3.6 eV is HSE06's by our DFT code.", "As the Fermi level rises through the gap, the defect's charge goes from 0 to −1, then −2. (0/−1) isn't settled: at a charge of 0, a further hole may well be held like the one before it, but this method can't show by how much. (−1/−2) lies 1.62 eV above the valence-band top and 1.98 eV below the conduction-band bottom. It isn't known whether the defect can turn positive.", "Counting from the valence-band top, the study from r²SCAN's energies, in the same gap, has (0/−1) not settled; (−1/−2) at 2.81 eV. That study's energy at a charge of −1 isn't plain r²SCAN's, whose self-interaction tends to spread a carrier. The trapped hole's energy is taken from its orbital, as calculated in the same structure without that carrier.", "At a charge of −2, its 6 nearest F (at first 2.01 to 2.05 Å away) move by up to 0.3 Å outwards. At a charge of −1, with one unpaired electron and 63% of the atoms' spin on one Ag, its 6 nearest F (at first 2.01 to 2.05 Å away) move by up to 0.4 Å outwards and 0.2 Å inwards.", "With self-interaction taken out, the study in r²SCAN traps a hole 2.81 eV from the valence-band top, at a charge of −1. Methods can differ by half an eV or more on such a carrier, even on one structure.", "At a charge of +2 at least one starting structure didn't settle, or rearranged the whole cell, and is left out. At a charge of 0 or above, the vacancy's holes can bond the anions around it in many ways. So further starting structures brought those anions together, or moved one towards the empty site. The most promising new structures, if any, were also relaxed in r²SCAN, and count where it finds them clearly lower. A still lower one isn't ruled out.", "The study in r²SCAN has these doubts, which the hybrid hasn't tested. With the Fermi level at the valence-band top, Ag on Zn's site and a distant vacancy of Ag together cost 2.0 eV less, so there this vacancy may turn into such a pair.", "HSE06 often makes so wide a gap too narrow, by a few tenths of an eV or, in the widest, by over 2 eV, so levels may lie further from one edge or both than is given, and one just inside the true gap may be missed."]}, "run_times": {"this_property": ["Our DFT code, r²SCAN single point (13 atoms, 50 k-points): 7 s on 4 vCPUs (Intel Xeon).", "Our DFT code, HSE06 single point (13 atoms, 50 k-points): 31 s on 16 vCPUs (AMD EPYC).", "Our DFT code, r²SCAN single point with band energies (13 atoms, 135 k-points, bands at 4 k-points): 11 s on 4 vCPUs (Intel Xeon).", "Our DFT code, r²SCAN DFPT Γ-point phonons, permittivity and Born charges with their ground state (13 atoms, 90 k-points, further k-points of its own for the field's response): 63 s on 16 vCPUs (Intel Xeon).", "pydefect, finite-size charge corrections, 28 runs: 2 to 5 s each on 4 vCPUs, summing to 80 s.", "Its runs, timed or not, include those on the perfect crystal, and the semilocal search for the defect's structures."]}}